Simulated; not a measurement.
{"formula": "Ni2Rh5", "space_group": "I4/mmm", "property": "magnetic ground state among collinear orders", "method": {"name": "r²SCAN", "program": "dft", "known_error": "On metals of V to Ni other than oxides and halides in our tests, it told rightly whether a magnet has a net moment or is an antiferromagnet in 82 of 96, made strong magnets' net moments 14% too large on average, and gave moments to 13 of 22 that have no magnetic order. Its competing phases and elements may have used any of our builds. Put on one zero, their energies agreed within 0.13 meV per atom in nine of ten, but about one magnetic run in fifty ended in another state."}, "notes": ["The moments are spins alone, and a site's is that within a sphere whose radius is about 0.4 of its atom's shortest bond.", "A label such as Rh1 counts that element's sites, in the structure's order.", "Moments that are too large can reverse the polarisation's sign, as they do in iron.", "In our tests r²SCAN made most magnetic metals' net moments too large, a few by over half. A weak moment can be several times too large, and even a large one may not be real."], "caution": "Some of these results are doubtful; see the notes after them.", "structure": {"cell": {"a": 2.663, "c": 25.554}, "sites": [["Ni", "4e", 0, 0, 0.2812], ["Rh", "2a", 0, 0, 0], ["Rh", "4e", 0, 0, 0.1499], ["Rh", "4e", 0, 0, 0.4251]], "relaxed_in": "r²SCAN", "starting_structure": "a calculated one from the Alexandria database"}, "values": {"magnetic_order": "ferromagnetic", "kind_of_order_is_decided_in_this_method": false, "net_moment_μB_per_formula_unit": 3.03, "magnetisation_T": 0.39, "site_moments_μB": {"Ni": 0.94, "Rh1": -0.13, "Rh2": 0.58, "Rh3": 0.14}, "spin_polarisation_at_fermi_level_percent": -13, "list_of_orders": [{"order": "parallel spins", "energy_meV_per_magnetic_atom": 0}, {"order": "spins opposed in none of the Ni–Ni pairs at 2.47 Å, none at 2.66 Å and all of the Rh2–Rh2 pairs at 7.66 Å", "energy_meV_per_magnetic_atom": 2.8}, {"order": "spins opposed in all of the Ni–Ni pairs at 2.47 Å, none at 2.66 Å and none of the Rh2–Rh2 pairs at 7.66 Å (0.7 μB on Ni and 0.5 μB on Rh)", "energy_meV_per_magnetic_atom": 30}]}, "ground_state": {"method": "r²SCAN", "program": "dft", "energy_above_hull_meV_per_atom": 31}, "notes_on_the_results": {"notes": ["By their coarse meshes of k-points, the list's energies can be several meV off.", "The polarisation is averaged over about 0.1 eV, and is negative since it favours the minority spin.", "The magnetic order is undecided, since the lowest states are too close to rank with confidence. One of them has opposed spins and no net moment, and the values are for another.", "This is the lowest state found from 20 collinear starts. The list's distances and energies, per magnetic atom, are from rougher runs with fewer k-points, on the structure relaxed from parallel spins. With the two compared states relaxed and with the full k-points, the best other state lies 1.1 meV per magnetic atom higher. The list leaves out further states, from +33 up. The atoms that count as magnetic here are all of the Ni and 2/5 of the Rh."]}}